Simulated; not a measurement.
{"formula": "LaMgNiFeO6", "space_group": "Pc", "property": "magnetic ground state among collinear orders", "method": {"name": "r²SCAN+U (U = 2.4 eV on Ni and 2.5 eV on Fe)", "program": "dft", "known_error": "On oxides and halides with a U in our tests, it told rightly whether a magnet has a net moment or is an antiferromagnet in 158 of 184, missed measured ordered moments by 0.3 μB on average, and gave an order to 10 of 11 that really have none. Its competing phases and elements may have used any of our builds. Put on one zero, their energies agreed within 0.13 meV per atom in nine of ten, but about one magnetic run in fifty ended in another state."}, "notes": ["The moments are spins alone, and a site's is that within a sphere whose radius is about 0.4 of its atom's shortest bond."], "caution": "Some of these results are doubtful; see the notes after them.", "values": {"magnetic_order": "ferromagnetic", "kind_of_order_is_decided_in_this_method": true, "net_moment_μB_per_formula_unit": 5.0, "magnetisation_T": 0.55, "site_moments_μB": {"Ni": 1.46, "Fe": 3.13}, "list_of_orders": [{"order": "parallel spins", "energy_meV_per_magnetic_atom": 0}, {"order": "spins opposed in none of the Fe–Ni pairs at 3.72 Å, 2/5 at 3.77 Å and all of the Ni–Ni pairs at 5.29 Å", "energy_meV_per_magnetic_atom": 25}, {"order": "spins opposed in all of the Fe–Ni pairs at 3.72 Å, 2/5 at 3.77 Å and all of the Ni–Ni pairs at 5.29 Å", "energy_meV_per_magnetic_atom": 53}, {"order": "Fe opposed to Ni (spins opposed in all of the Fe–Ni pairs at 3.72 Å, all at 3.77 Å and none of the Ni–Ni pairs at 5.29 Å)", "energy_meV_per_magnetic_atom": 191}]}, "structure": {"cell": {"a": 5.261, "b": 5.4, "c": 9.186, "beta": 125.25}, "sites": [["La", "2a", 0, 0.2201, 0], ["Mg", "2a", 0.4639, 0.3076, 0.4985], ["Ni", "2a", 0.2415, 0.2462, 0.7486], ["Fe", "2a", 0.7465, 0.253, 0.2524], ["O", "2a", 0.0296, 0.4931, 0.805], ["O", "2a", 0.0966, 0.0554, 0.3065], ["O", "2a", 0.4395, 0.486, 0.2031], ["O", "2a", 0.5017, 0.0394, 0.6934], ["O", "2a", 0.5702, 0.2942, 0.0081], ["O", "2a", 0.8584, 0.2344, 0.4918]], "relaxed_in": "r²SCAN+U (U = 2.4 eV on Ni and 2.5 eV on Fe)", "starting_structure": "a calculated one from the Alexandria database"}, "ground_state": {"method": "r²SCAN+U", "program": "dft", "energy_above_hull_meV_per_atom": 117}, "notes_on_the_results": {"notes": ["By their coarse meshes of k-points, the list's energies can be several meV off.", "The pairs that O bridges at over 140° are Fe–O–Ni at 3.72 Å (140°) and 3.77 Å (145 to 158°).", "This is the lowest state found from 17 collinear starts. The list's distances and energies, per Ni or Fe atom, are from rougher runs with fewer k-points, on the structure relaxed from parallel spins. With the two compared states relaxed and with the full k-points, the best other state lies 19.2 meV per Ni or Fe atom higher. The best other state turns over less often than the simplest orders do, as with two layers up and two down, or unevenly, as with one spin in four. Against parallel spins, the lowest of the simplest lies at +53 meV per Ni or Fe atom in the rougher runs. The gap depends on the magnetic order: on the k-points of the final runs in r²SCAN+U, an order with opposed spins at +19.2 meV per Ni or Fe atom has a gap of about 0.6 eV, where the given order has none. The list leaves out further states, from +53 up.", "The electrons with a U may settle in several states, and this is the lowest that a search found in this cell.", "It is a half-metal, with its gap in the minority spin.", "The crystal comes out as a metal with its U, which suits insulators: a U favours moments, and an order of charges or orbitals that would open a gap can be missed."]}}